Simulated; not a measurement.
{"title": "Electromigration barriers: the Zr adatom on ZrSi(111)", "crystal": {"formula": "ZrSi", "structure": "CrB type", "space group": "Cmcm (63)", "r²SCAN conventional cell's edges in Å, and its angles": [3.769, 9.945, 3.76, 90.0, 90.0, 90.0]}, "face": "An ideal cut, bare and relaxed, with no search for a reconstruction or segregation. It has Si and Zr outermost. Of this plane's 2 ideal cuts it's the lowest in r²SCAN, at the exact composition. Of the 5 densest lattice planes that were compared, this has the lowest r²SCAN surface energy, as the mean of a cut's two sides. Those cuts are all between whole layers. A face with only part of its top layer wasn't among them, and can be lower.", "method": "Plane-wave PAW DFT, in a periodic slab of 64 atoms, 8.7 Å thick, with its lowest layers held, about 15 Å of vacuum and a dipole correction, at the perfect crystal's lattice at 0 K, with no spin–orbit coupling or zero-point energy. The learned potential PET-MAD proposed the starting structures, and gives none of the values. Structures and vibrations are r²SCAN's, without spin, with 0.25 eV of Gaussian smearing and k-points about 0.24 Å⁻¹ apart. Energies are single points on an interpolated mesh that is twice as fine, extrapolated from 0.15 eV of smearing to none, each with a search for lower electronic and magnetic states at 0.30 Å⁻¹. PBEsol and RPBE take those structures, scaled to their own volumes of the crystal. The smooth cutoff's middle is 360 eV in r²SCAN and 360 eV in the others.", "lab_check": "This method missed its lab check. The main method differed from 11 measured barriers of a metal's own adatom, on faces of Al, Cu, Ir, Rh and W, by 22% on average (9 too high), and gave no value for 1 more. Our limit for passing is 20%. Vacancies, formation energies and compounds' faces are unchecked.", "our_tests": "In r²SCAN, on pure metals, larger slabs moved 47 defects' easiest barriers on average by 5% of their mean size (0.29 eV at most, and 8 by over 10%), their formation energies by 10% (0.22 eV, and 22), and 39 activation energies by 4% (0.28 eV, and 7). Denser k-points moved barriers and activation energies by under 1% on average, and δD's prefactor by up to twofold. Compounds' faces weren't tested so. A search can miss a lower form or route. ", "about": "As this defect travels it carries 1 Zr atom with it. A migration barrier is the highest saddle of the lowest route found on which the defect advances without end, over the lowest form that has the same atoms, which needn't lie on that route. How much it carries depends on its number too, so the activation energy adds its formation energy, with atoms taken from or given to the bulk. That is an effective energy at 300 °C, with the chemical potentials that the bulk's single defects set at the exact composition. δD is its number per area in equilibrium, with its vibrations' entropy, times its diffusion coefficient and an atom's volume, on a terrace with no steps or thermal expansion. Neither δD nor the activation energy is given where it forms for under 0.15 eV in this slab, since a face with so cheap a defect wouldn't stay as it was cut. Rates are from classical harmonic transition-state theory, with the forms in equilibrium with each other, and are poor for barriers under about 0.15 eV. All methods use r²SCAN's vibrations of all the free atoms, in which any mode under 0.7 THz counts as that, but for a saddle's unstable one. Diffusion is that of a walk on the listed hops. A hop with no prefactor of its own takes that of r²SCAN's limiting one, and a form with no vibrations of its own takes the entropy of r²SCAN's lowest. The walk's count of parallel paths can be threefold off. The temperatures stand for a working chip, an accelerated test and the hottest step in making its wiring, at zero pressure. The current's force isn't calculated here. Lengths are in Å, volumes in Å³, charges in e and moments in μB. Bader charges are rough, and are left out where the program found their basins unstable.", "search": {"about": "The potential tried the extra atom's hops, alone and in exchange with a neighbour. The defect could have at most two further misplaced atoms or empty sites, within about 5 Å, and no deeper than 1.6 Å. That width left out its displaced neighbours. It sought no saddle over 7 eV. r²SCAN screened the likely hops by single points, and refined the lowest routes by climbing-image elastic bands.", "on the potential": {"forms": 9, "elastic bands": 23}, "in r²SCAN": {"single points": 6, "relaxations": 2, "elastic bands": 2}}, "supercell": [[10.635, 0.0, 0.0], [2.6714, 10.3072, 0.0], [0.0, 0.0, 24.0]], "top layers of the clean face, in r²SCAN": {"Si": {"mean Bader charge": -1.28}, "Zr": {"mean Bader charge": 1.36}}, "forms, with energies over each method's lowest": [{"form": 1, "energy, eV": {"r²SCAN": 0.0, "PBEsol": 0.0, "RPBE": 0.0}, "in r²SCAN": {"parts": [{"part": "Zr adatom", "height over the top": 1.39, "straight beneath": "Si, 2.5 down", "neighbours": {"Si": "1 at 2.50, 1 at 2.76", "Zr": "1 at 3.12, 1 at 3.13, 1 at 3.28"}, "Bader charge": 0.58, "moment": 0.46}], "structure": {"elements, in order": "Si12Zr12Si20Zr21", "positions": [[2.5891, 1.3737, 6.5], [5.3746, 4.7798, 7.3848], [3.9248, 3.7839, 9.0714], [3.9248, 6.5273, 6.5], [6.7103, 9.9334, 7.3848], [5.2605, 8.9375, 9.0714], [7.9066, 1.3737, 6.5], [10.6921, 4.7798, 7.3848], [9.2423, 3.7839, 9.0714], [9.2423, 6.5273, 6.5], [12.0278, 9.9334, 7.3848], [10.578, 8.9375, 9.0714], [2.6322, 4.1124, 6.6727], [5.3314, 2.0411, 7.2121], [2.6322, 1.369, 9.2442], [3.9679, 9.266, 6.6727], [6.6671, 7.1947, 7.2121], [3.9679, 6.5226, 9.2442], [7.9497, 4.1124, 6.6727], [10.6489, 2.0411, 7.2121], [7.9497, 1.369, 9.2442], [9.2854, 9.266, 6.6727], [11.9846, 7.1947, 7.2121], [9.2854, 6.5226, 9.2442], [5.3818, 2.0378, 9.9488], [3.9153, 1.036, 11.6344], [1.3762, 4.4369, 12.5663], [5.2902, 3.4164, 14.0801], [1.4125, 1.6592, 15.1836], [6.7186, 7.1944, 9.9531], [5.2563, 6.2071, 11.634], [2.6962, 9.5895, 12.5292], [6.6232, 8.6105, 14.4446], [2.7593, 6.8148, 15.2135], [10.7003, 2.0359, 9.9483], [9.247, 1.0429, 11.6359], [6.7348, 4.4483, 12.4642], [10.6022, 3.4757, 14.4781], [6.7295, 1.7073, 15.2569], [12.0348, 7.1906, 9.9582], [10.5783, 6.1988, 11.6431], [8.0193, 9.5981, 12.5331], [11.9425, 8.6216, 14.4586], [8.1263, 6.83, 15.1758], [1.354, 4.4523, 9.797], [3.9476, 3.7867, 11.7908], [1.3328, 1.7102, 12.3694], [4.0084, 1.0663, 14.3616], [2.7587, 4.113, 14.8587], [2.6977, 9.6054, 9.7893], [5.3062, 8.9297, 11.8511], [2.67, 6.8684, 12.3828], [5.3407, 6.1303, 14.3705], [4.0013, 9.2973, 14.8232], [6.6775, 4.4516, 9.7689], [9.318, 3.7788, 11.8366], [6.6698, 1.6985, 12.3525], [9.3213, 1.0434, 14.3378], [7.9138, 4.1538, 14.8431], [8.0141, 9.604, 9.7919], [10.6244, 8.9373, 11.847], [8.0101, 6.8827, 12.3773], [10.6692, 6.2188, 14.3424], [9.3201, 9.3, 14.8288], [5.3338, 3.6919, 16.5621]]}}}, {"form": 2, "energy, eV": {"r²SCAN": 0.29, "PBEsol": 0.48, "RPBE": 0.4}, "in r²SCAN": {"parts": [{"part": "Zr adatom", "height over the top": 1.45, "straight beneath": "no atom", "neighbours": {"Zr": "1 at 2.75, 1 at 3.03", "Si": "1 at 2.80, 1 at 2.91, 1 at 2.98"}, "moment": 1.29}]}}], "hops, with energies likewise": [{"hop": 1, "from form": 1, "to form": 2, "moves": ["Zr goes 1.83 Å"], "saddle, eV": {"r²SCAN": 0.27, "PBEsol": 0.47, "RPBE": 0.39}}, {"hop": 2, "from form": 2, "to form": 1, "moves": ["Zr goes 3.73 Å"], "saddle, eV": {"r²SCAN": 0.77, "PBEsol": 0.93, "RPBE": 0.86}, "r²SCAN Vineyard prefactor from form 1, THz": 33.0}], "directions": {"along [1-10]": {"note": "In r²SCAN the lowest routes run no nearer than 75° to this direction, and count by their component. To go straight that way takes a higher hop.", "the hops in one period of r²SCAN's route, each in some orientation and sense": [2, 1], "limiting hop": {"r²SCAN": 2, "PBEsol": 2, "RPBE": 2}, "migration barrier, eV": {"r²SCAN": 0.77, "PBEsol": 0.93, "RPBE": 0.86, "spread": "0.16 eV, or 19% of their mean size"}, "activation energy, with its formation, eV": {"r²SCAN": 3.52, "PBEsol": 3.59, "RPBE": 3.41, "spread": "0.17 eV, or 5% of their mean size"}, "rates": {"r²SCAN unstable mode, i THz": 1.8, "r²SCAN Vineyard prefactor from form 1, in the fixed cell, THz": 33.0, "modes too soft to be harmonic, which count as 0.7 THz, with a slightly unstable one negative": [0.7], "log10 of the passages over one such saddle each way, per second, over the number of defects in the lowest form": {"100 °C": {"r²SCAN": 3.1, "PBEsol": 0.9, "RPBE": 1.9, "spread": 2.2}, "300 °C": {"r²SCAN": 6.7, "PBEsol": 5.3, "RPBE": 6.0, "spread": 1.4}, "400 °C": {"r²SCAN": 7.8, "PBEsol": 6.5, "RPBE": 7.1, "spread": 1.3}}}, "log10 of the defect's own diffusion coefficient at 300 °C, in cm²/s": {"r²SCAN": -9.0, "PBEsol": -10.4, "RPBE": -9.8}, "log10 of δD, in cm³/s": {"100 °C": {"r²SCAN": -57.4, "PBEsol": -58.3, "RPBE": -56.0, "spread": 2.3}, "300 °C": {"r²SCAN": -40.8, "PBEsol": -41.4, "RPBE": -39.9, "spread": 1.5}, "400 °C": {"r²SCAN": -36.2, "PBEsol": -36.7, "RPBE": -35.4, "spread": 1.3}}, "limiting saddle, in r²SCAN": {"moving atoms": [{"element": "Zr", "off the straight line": 0.25, "neighbours": {"Zr": "1 at 2.55", "Si": "1 at 2.83, 1 at 3.19, 1 at 3.38"}, "Bader charge": 0.74, "moment": 1.37}], "structure": {"elements, in order": "Si12Zr12Si20Zr21", "positions": [[2.5891, 1.3737, 6.5], [5.3746, 4.7798, 7.3848], [3.9248, 3.7839, 9.0714], [3.9248, 6.5273, 6.5], [6.7103, 9.9334, 7.3848], [5.2605, 8.9375, 9.0714], [7.9066, 1.3737, 6.5], [10.6921, 4.7798, 7.3848], [9.2423, 3.7839, 9.0714], [9.2423, 6.5273, 6.5], [12.0278, 9.9334, 7.3848], [10.578, 8.9375, 9.0714], [2.6322, 4.1124, 6.6727], [5.3314, 2.0411, 7.2121], [2.6322, 1.369, 9.2442], [3.9679, 9.266, 6.6727], [6.6671, 7.1947, 7.2121], [3.9679, 6.5226, 9.2442], [7.9497, 4.1124, 6.6727], [10.6489, 2.0411, 7.2121], [7.9497, 1.369, 9.2442], [9.2854, 9.266, 6.6727], [11.9846, 7.1947, 7.2121], [9.2854, 6.5226, 9.2442], [5.395, 2.0466, 9.9313], [3.9206, 1.0397, 11.5286], [1.3625, 4.435, 12.5493], [5.2721, 3.4687, 14.4612], [1.458, 1.6582, 15.2968], [6.7159, 7.1929, 9.9537], [5.2512, 6.2043, 11.6456], [2.6991, 9.5952, 12.5591], [6.6097, 8.6433, 14.4968], [2.7566, 6.8156, 15.2], [10.6931, 2.0384, 9.9598], [9.2282, 1.0413, 11.6452], [6.6752, 4.4448, 12.5347], [10.5861, 3.4688, 14.4802], [6.6778, 1.6681, 15.2674], [12.0372, 7.1907, 9.9579], [10.571, 6.1955, 11.642], [8.0328, 9.5718, 12.4779], [11.9255, 8.6185, 14.4842], [8.0846, 6.8312, 15.1995], [1.3615, 4.4447, 9.7997], [3.9738, 3.787, 11.8383], [1.3081, 1.716, 12.3936], [3.9639, 1.0598, 14.0672], [2.6585, 4.1243, 14.858], [2.6973, 9.6053, 9.8006], [5.306, 8.9306, 11.8491], [2.6742, 6.8646, 12.3895], [5.3397, 6.2105, 14.3487], [4.0136, 9.321, 14.8647], [6.6806, 4.4568, 9.7907], [9.2822, 3.78, 11.8505], [6.6621, 1.7236, 12.3828], [9.2938, 1.0436, 14.3561], [7.9592, 4.1544, 14.8407], [8.0211, 9.6008, 9.7619], [10.6319, 8.9296, 11.847], [7.9907, 6.8605, 12.375], [10.647, 6.2061, 14.3421], [9.3023, 9.317, 14.8038], [3.8664, 0.9706, 16.6122]]}}}, "across [1-10]": {"note": "In r²SCAN the lowest routes run no nearer than 15° to this direction, and count by their component. To go straight that way takes a higher hop.", "the hops in one period of r²SCAN's route, each in some orientation and sense": [2, 1], "limiting hop": {"r²SCAN": 2, "PBEsol": 2, "RPBE": 2}, "energies and rates": "the same as along [1-10]", "log10 of the defect's own diffusion coefficient at 300 °C, in cm²/s": {"r²SCAN": -7.8, "PBEsol": -9.2, "RPBE": -8.6}, "log10 of δD, in cm³/s": {"100 °C": {"r²SCAN": -56.3, "PBEsol": -57.1, "RPBE": -54.8, "spread": 2.3}, "300 °C": {"r²SCAN": -39.7, "PBEsol": -40.2, "RPBE": -38.7, "spread": 1.5}, "400 °C": {"r²SCAN": -35.1, "PBEsol": -35.5, "RPBE": -34.2, "spread": 1.3}}}}, "for reference, copper's adatom on (111), calculated alike": {"migration barrier, eV": {"r²SCAN": 0.05, "PBEsol": 0.05, "RPBE": 0.05}, "activation energy, with its formation, eV": {"r²SCAN": 0.94, "PBEsol": 0.99, "RPBE": 0.75}}, "doubts": ["Some of these results are doubtful; see the notes after them."], "notes_on_the_results": {"doubts": ["The search found other magnetic states, lower by up to 0.28 eV in r²SCAN, 0.06 eV in PBEsol and 0.12 eV in RPBE. Their energies are used, but their structures weren't relaxed again. r²SCAN tends to overstate metals' magnetism."]}, "run_times": ["r²SCAN relaxation of the crystal, and its stresses in each functional, in the DFT code (4 atoms): 122 s on 16 vCPUs (AMD EPYC).", "r²SCAN relaxation of the clean face in the DFT code (16 atoms): 19 s on 16 vCPUs (Intel Xeon).", "r²SCAN relaxation, 3 runs (64 to 65 atoms): 12 to 19 s each on one H100.", "r²SCAN single point, with a search for lower electronic states, in the DFT code, 5 runs (64 to 65 atoms): 23 to 30 s each on one H100.", "PBEsol single point, with a search for lower electronic states, in the DFT code, 5 runs (64 to 65 atoms): 13 to 23 s each on one H100.", "RPBE single point, with a search for lower electronic states, in the DFT code, 5 runs (64 to 65 atoms): 16 to 20 s each on one H100.", "r²SCAN vibrations in the DFT code (64 atoms): 47 s on one H100.", "search for forms and paths on a learned potential (65 atoms): 117 s on 16 vCPUs (Intel Xeon).", "r²SCAN single points on proposed structures in the DFT code (65 atoms): 295 s on 16 vCPUs (Intel Xeon).", "r²SCAN climbing-image elastic band in the DFT code, 2 runs (65 atoms): 18 to 23 s each on one H100.", "r²SCAN vibrations, for some of the atoms, in the DFT code, 6 runs (65 atoms): 52 to 72 s each on one H100."]}